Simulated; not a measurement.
{"formula": "Y5Si4", "space_group": "P2_1/c", "property": "surface energy and work function", "of": {"face": "(0 1 0)", "termination": "3 Y, with Y at 0.13 Å beneath it as cut"}, "method": {"name": "r²SCAN on a slab", "program": "dft", "known_error": "In our r²SCAN tests on four faces of Fe and Ni, work functions were 0.25 to 1.0 eV too low, and Fe's mean surface energy matched measurement; other magnets' are untested."}, "notes": ["Those differ slightly, which adds to the error of any difference between the runs, and can by itself fail a check.", "The slab was started in the crystal's magnetic order, and no other was tried at the face.", "The surface stress is rough: in our test on one face of a metal, it went from 0.8 to 1.9 N/m with the mesh and the thickness.", "The slab is bare and stoichiometric. A learned potential (PET-OMat) chose its cut and starting positions, from which r²SCAN relaxed it, with its middle held. A reconstruction may have been missed, and no other thickness was tried."], "caution": "The crystal's structure or ground state is in some doubt; see the notes after the results.", "values": {"surface_energy_J_per_m2": 1.3, "work_function_eV": 2.76, "tensile_surface_stress_averaged_over_directions_N_per_m": 0.7, "outer_atoms_move_out_from_slab_middle_A": {"Y": {"least": -0.4, "greatest": -0.03}}}, "structure": {"cell": {"a": 14.674, "b": 7.678, "c": 7.537, "beta": 94.38}, "sites": [["Y", "4e", 0.1018, 0.1791, 0.489], ["Y", "4e", 0.118, 0.6632, 0.6389], ["Y", "4e", 0.2461, 0.0037, 0.8238], ["Y", "4e", 0.3786, 0.6783, 0.6735], ["Y", "4e", 0.3984, 0.1841, 0.5243], ["Si", "4e", 0.0439, 0.5315, 0.2881], ["Si", "4e", 0.2521, 0.1284, 0.2105], ["Si", "4e", 0.2518, 0.6088, 0.9509], ["Si", "4e", 0.4583, 0.5266, 0.3572]], "relaxed_in": "r²SCAN", "starting_structure": "a calculated one from the Materials Project", "slab": {"atoms": 72, "thickness_A": 15.4, "surface_cell": {"a": 7.54, "b": 14.67, "gamma": 85.6}}}, "ground_state": {"method": "r²SCAN", "program": "dft", "energy_above_hull_meV_per_atom": 11, "magnetic_order": "ferromagnetic"}, "notes_on_the_results": {"notes": ["The cut breaks 20.0 Y–Si (2.85 to 3.18 Å) and 9.1 Y–Y (3.41 to 3.54 Å) bonds per nm², besides 1.8 Y–Si (3.59 Å) contacts, for the two new faces together.", "Another cut of this face gives 1.4 J/m².", "The remaining notes are on the crystal's structure and ground state.", "DFT often gives a metal weak moments that the real one lacks, so this one's may not be real."]}, "run_times": {"this_property": ["The learned potential PET-OMat, first guess at the structure, which DFT may not use (36 atoms): 10 s on 4 vCPUs (Intel Xeon).", "The learned potential PET-OMat, screening and relaxations of candidate slabs, 4 runs: from 2.2 min (at most 96 atoms, 1 face) to 4.2 min (at most 177 atoms, 3 faces) on 16 vCPUs (AMD EPYC), summing to 13 min.", "r²SCAN relaxation in a fixed cell, 3 runs (spin-polarised, cell with vacuum): from 96 s (36 atoms, 25 k-points, 5 steps) to 11 min (72 atoms, 15 k-points, 9 steps) on 16 vCPUs (AMD EPYC), summing to 18 min.", "r²SCAN single point, 5 runs (spin-polarised): from 95 s (36 atoms, 64 k-points, cell with vacuum) to 8.8 min (72 atoms, 32 k-points, cell with vacuum) on 16 vCPUs (AMD EPYC), summing to 24 min.", "r²SCAN single point (72 atoms, 32 k-points, spin-polarised, cell with vacuum): 5.5 min on 32 vCPUs (AMD EPYC).", "r²SCAN relaxation in a fixed cell, with its SCF unconverged (72 atoms, 15 k-points, spin-polarised, cell with vacuum): 63 min on 16 vCPUs (AMD EPYC).", "r²SCAN relaxation in a fixed cell (72 atoms, 15 k-points, spin-polarised, cell with vacuum, 8 steps): 4.5 h on 32 vCPUs (Intel Xeon).", "r²SCAN single point (72 atoms, 32 k-points, spin-polarised, cell with vacuum): 49 min on 32 vCPUs (AMD EPYC).", "Together these used 206 vCPU-hours.", "These runs were for 4 cuts of its faces together."]}}